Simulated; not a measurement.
{"formula": "VInSn4", "space_group": "P4/mcc", "property": "altermagnetism and spin splitting", "method": {"name": "r²SCAN", "program": "dft", "known_error": "Its classing of a given order agreed with a second analysis for all 137 antiferromagnets in our tests, so it is as sure as the calculated order and structure."}, "notes": ["The values leave out spin–orbit coupling.", "The remaining notes are on the crystal's structure and ground state.", "r²SCAN puts grey tin, the reference for Sn, about 0.1 eV per atom too far below white tin, the metal (against the real difference in Mehl et al., arXiv:2010.07168). So a metal's formation energy can be about 0.1 eV too high for each Sn atom, as our fit to measured intermetallics also finds, with a wide scatter. That changes its energy above the hull only where elemental Sn is a competing phase.", "r²SCAN can give a metal moments that are too large, or that the real one lacks, and can choose the wrong order."], "structure": {"cell": {"a": 7.062, "c": 5.849}, "sites": [["V", "2a", 0, 0, 0.25], ["In", "2c", 0.5, 0.5, 0.25], ["Sn", "8m", 0.1137, 0.3232, 0]], "relaxed_in": "r²SCAN", "starting_structure": "a calculated one from the Alexandria database"}, "values": {"is_altermagnet": false, "largest_spin_moment_within_a_sphere_μB": 1.79}, "ground_state": {"method": "r²SCAN", "program": "dft", "energy_above_hull_meV_per_atom": 114, "magnetic_order": "antiferromagnetic"}, "notes_on_the_results": {"notes": ["In the calculated order, spins are opposed in all of the V–V pairs at 2.92 Å. The real crystal's pattern can be another.", "It isn't an altermagnet, since an inversion takes one spin's atoms to the other's, which makes the two spins' bands the same at every k-point. None of the orders that were searched is one."]}}